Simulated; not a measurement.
{"formula": "K4Pa3NpO12", "space_group": "Im-3m", "property": "band gap", "method": {"name": "HSE06, without phonons or spin–orbit coupling", "program": "dft", "known_error": "We have no test on such magnets, and in our tests on four magnetic dioxides of actinides HSE06 missed the measured gap by 0.3 eV on average."}, "notes": ["Spin–orbit coupling, which is left out, splits a partly filled f shell, and may change this gap markedly.", "The remaining notes are on the crystal's structure and ground state.", "Few compounds of Pa have been made, so a missing competing phase is likelier than usual.", "A partly filled 5f shell has several states in r²SCAN, and a calculation can end in one that is up to 0.1 eV per atom above the lowest, with another gap and another ranking of the magnetic orders.", "The ground state's moments on neptunium are the spins alone, without the orbital moments that spin–orbit coupling brings. The real moments on neptunium, and their order, may be quite different, or they may vanish.", "r²SCAN puts the filled 5f levels of neptunium too high and the empty ones too low, so the real gap may be much wider than r²SCAN's, as it was by 1.5 to 2 eV in our tests of three dioxides.", "r²SCAN can choose the wrong magnetic order, or give one to a crystal that really has none."], "caution": "The crystal's structure or ground state is in some doubt; see the notes after the results.", "values": {"band_gap_eV": 3.21, "gap_type": null, "least_direct_gap_eV": null, "band_gap_with_spin_orbit_eV": null}, "structure": {"cell": {"a": 8.674}, "sites": [["K", "8c", 0.25, 0.25, 0.25], ["Pa", "6b", 0, 0.5, 0.5], ["Np", "2a", 0, 0, 0], ["O", "12d", 0.25, 0, 0.5], ["O", "12e", 0.248, 0, 0]], "relaxed_in": "r²SCAN", "starting_structure": "a calculated one from the Alexandria database"}, "ground_state": {"method": "r²SCAN", "program": "dft", "energy_above_hull_meV_per_atom": 11, "band_gap_eV": 1.23, "band_gap_with_spin_orbit_eV": 1.01, "magnetic_order": "antiferromagnetic"}, "notes_on_the_results": {"notes": ["Whether the gap is direct is left open, since the calculated cell, of 40 atoms, is nearly 8 copies of a smaller one, whose bands it folds together.", "HSE06 with spin–orbit coupling isn't set up here for magnets. The change that the coupling makes in r²SCAN would leave a gap of 2.99 eV, but what it does to this partly filled shell there needn't hold in HSE06.", "The remaining notes are on the crystal's structure and ground state.", "The spins lie 7.5 Å or more apart and hardly couple, so they would be paramagnetic at all but the lowest temperatures.", "A distortion to a lower symmetry strains the crystal by up to 0.2% and shifts atoms by up to 0.02 Å, which is averaged out in the structure that is given.", "The ground state's band edges weren't searched for again with spin–orbit coupling, so its gap with that may be too wide."]}, "run_times": {"this_property": ["HSE06 single point with band energies, 2 runs (40 atoms, 16 k-points, bands at 5 k-points, spin-polarised): 33 to 66 min each on 32 vCPUs (Intel Xeon).", "PBEsol+U single point, 2 runs (40 atoms, 4 k-points, spin-polarised): 64 s to 1.8 min each on 4 vCPUs (Intel Xeon).", "PBEsol+U single point (40 atoms, 4 k-points, spin-polarised): 2.2 min on 16 vCPUs (Intel Xeon).", "PBEsol+U search for the lowest filling of the orbitals (40 atoms, 4 k-points, spin-polarised, light settings): 9.1 min on 4 vCPUs (Intel Xeon).", "Together these used 54 vCPU-hours."]}}